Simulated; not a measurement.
{"step": "Si–Si + H₂O → Si–OH + H–Si", "site": "a vacancy of O", "place": "0.4 Å into the amorphous SiO₂ from interface 1, the Si face, (0001), of 4H-SiC under nitrided SiO₂", "stack": "nitrided SiO₂ on the polar faces of 4H-SiC", "series": ["the reactions of one O vacancy (at O268, a vacancy of O) in a stack of nitrided SiO₂ on the polar faces of 4H-SiC, by the reagent", "the step Si–Si + H₂O → Si–OH + H–Si, at the O vacancy of amorphous SiO₂ in a stack of nitrided SiO₂ on the polar faces of 4H-SiC, by its depth at interface 1, the Si face, (0001), of 4H-SiC under nitrided SiO₂"], "model": "The clean cell has 283 atoms and is 11.1 × 11.1 Å in the plane. It repeats 15 Å of 4H-SiC and 12 Å of amorphous SiO₂, with no vacuum. In the plane the 4H-SiC has r²SCAN's lattice constant (a = 3.078 Å). The film is one small, fully bonded network of about 2.3 g/cm³, which stands in for the glass. It has five N atoms near interface 1, but its band edges and permittivity are taken as the pure oxide's. Interface 1 has six Si–O and five Si–N bonds to the film, with one C adatom on three Si. Interface 2 has three C–Si and three C–O bonds to the film, with eight threefold N atoms in place of C. The cell is one of 48 networks that were annealed by switching bonds under a model of springs, with three H atoms on chosen sorts of site. The learned potential PET-MAD relaxed the lowest, and r²SCAN chose among eight for a low energy, a clean gap, a small field in the channel and a usual density. The cell was aged until 47 anneals and pushes with PET-MAD proposed nothing that r²SCAN put 0.01 eV lower. r²SCAN then relaxed its atoms and its period. A real interface has many local structures, and this is only one.", "method": "Plane-wave PAW DFT in our DFT code, with waves that fade out about a cutoff of 510 eV and end at 561, the one k-point (¼, ¼, ¼) and 0.01 eV of Gaussian smearing. A model of springs sketched routes for this step, with its possible partners and the sides from which they meet. A learned potential followed those, and proposed 4 routes. The meta-GGA r²SCAN took a single point at each one's top, and relaxed the ends of the lowest 2, with all atoms free in a fixed lattice. It ran a climbing-image nudged elastic band of five inner images on 2 of them, and the one with about the lowest top is given, with a preference for the named bonds and for low ends. The screened hybrid HSE06 then relaxed that route's ends and band again. The values in the double range-separated hybrid HISS are single points on HSE06's structures. The values in r²SCAN+rVV10 and the GGA RPBE are single points on r²SCAN's structures. The periodic images of each stage's fitted dipole are removed by this study's own model of layered dielectrics. Every functional's start, top and end were solved with a search for lower electronic states. This is one step at one site of one model, and another mechanism can be lower. The energies have no vibrations, tunnelling or temperature.", "known_errors": "Against 10 measured activation energies of H₂'s reaction with dangling bonds and of the H's loss, with zero-point terms, HSE06 was 0.35 eV off on average (16% of their size). That missed our marks, but beat predicting no change between like cases. The others' mean misses were: HISS 0.36 eV (17%), r²SCAN 0.39 eV (18%). At the Si and Ge of a channel, its barriers counted from H₂ in the gas were on average 0.33 eV too low (21%), and its energies to free an H atom 0.48 eV too high (18%). Some of the measured barriers count from H₂ dissolved in the oxide, which could move that first error by 0.1 eV (6%) either way. Those are all in Si, SiGe, SiC or SiO₂, and no other material's, passivant's or step's energy was checked. In 162 cases drawn at random, a wider search from another seed found a top over 0.1 eV lower in r²SCAN for 11, by up to 1.05 eV (65% of its barrier). In 124 cases, VASP's r²SCAN barrier on the same structures differed by 0.01 eV on average (0.9%). A site alone was relaxed once from the clean stack's structure, with no search for lower forms. ", "notes": ["In HSE06 and r²SCAN an atom over 5 Å away moves by over 0.4 Å between the ends, so the energies may include a change in the stack itself.", "In r²SCAN the program warned that an end may lie above its minimum, which would make the barrier from it too low."], "conventions": "The reaction energy is the end's less the start's. Each is this route's own local minimum, with the reactants or the products side by side, and their lowest form can lie well under it. Atoms keep their numbers in the clean stack, but for added ones and the site's own H, which follow those, and z runs across the layers. Each near atom is given in one periodic image, so a bond may cross the cell's edge. An IAO charge is an atom's charge in our DFT code's intrinsic atomic orbitals.", "bonds_in_HSE06": {"broken": ["Si175–Si199", "O284–H286"], "formed": ["Si175–H286", "Si199–O284"]}, "barrier_eV": {"HSE06": 1.01, "HISS": 1.07, "r²SCAN": 0.97, "r²SCAN+rVV10": 0.95, "RPBE": 1.14}, "reverse_barrier_eV": {"HSE06": 1.84, "HISS": 2.08, "r²SCAN": 1.94, "r²SCAN+rVV10": 1.91, "RPBE": 1.65}, "reaction_energy_eV": {"HSE06": -0.83, "HISS": -1.02, "r²SCAN": -0.96, "r²SCAN+rVV10": -0.96, "RPBE": -0.51}, "eV over the neutral site alone and H₂O in the gas": {"start": {"HSE06": -0.04, "HISS": -0.1, "r²SCAN": -0.22, "r²SCAN+rVV10": -0.42, "RPBE": 0.29}, "top": {"HSE06": 0.97, "HISS": 0.97, "r²SCAN": 0.76, "r²SCAN+rVV10": 0.53, "RPBE": 1.44}, "end": {"HSE06": -0.87, "HISS": -1.12, "r²SCAN": -1.18, "r²SCAN+rVV10": -1.38, "RPBE": -0.21}}, "agreement_of_the_functionals": {"spread_of_the_barrier": "0.19 eV, or 19% of HSE06's barrier", "all_give_the_reaction_energy_one_sign": true}, "paths": {"HSE06": {"distance_along_it_angstrom": [0.0, 2.33, 3.08, 3.17, 5.25, 7.74, 9.24], "uncorrected_energy_eV": [0.0, 0.05, 0.09, 0.1, 0.24, 1.02, -0.83], "lengths_angstrom": {"Si175–Si199": [2.46, 2.46, 2.46, 2.46, 2.48, 2.85, 3.38], "Si175–H286": [4.14, 4.25, 4.18, 4.16, 3.21, 2.1, 1.46], "Si199–O284": [3.16, 3.58, 3.72, 3.74, 3.34, 1.81, 1.64], "O284–H286": [0.96, 0.96, 0.96, 0.96, 0.96, 1.04, 1.98]}}, "r²SCAN": {"distance_along_it_angstrom": [0.0, 1.53, 2.68, 4.25, 5.98, 7.6, 9.19], "uncorrected_energy_eV": [0.0, 0.1, 0.05, 0.08, 0.43, 0.98, -0.96], "lengths_angstrom": {"Si175–Si199": [2.46, 2.46, 2.47, 2.49, 2.49, 2.83, 3.4], "Si175–H286": [4.16, 4.07, 4.09, 3.44, 3.02, 2.12, 1.46], "Si199–O284": [3.18, 3.02, 3.72, 3.69, 2.49, 1.83, 1.64], "O284–H286": [0.96, 0.97, 0.96, 0.96, 0.96, 1.04, 2.01]}}}, "hydrogen's_vibrations_in_r²SCAN": {"moving_atoms_with_all_others_held": ["H286"], "harmonic_modes_per_cm": {"start": [449, 1157, 3658], "top": [333, 823, 2363], "end": [750, 858, 2367]}, "note": "The top's unstable mode needs atoms that are held here, so it isn't among these, and the top's zero-point term keeps a mode too many.", "zero_point_energy_to_add_eV": {"barrier": {"H": -0.108, "D": -0.076}, "reverse_barrier": {"H": -0.028, "D": -0.02}, "reaction_energy": {"H": -0.08, "D": -0.056}}}, "rates": {"about": "Estimates as (kT/h) exp(−barrier/kT), with any zero-point term above, and with no entropy or tunnelling. They are for atoms that already lie as at that end, so the supply of a reactant isn't in them. A barrier under 0.15 eV has none, nor has a path with no top between its ends, or an end that is held or that lies over a dip. The isotope ratio is from the harmonic partition functions of the modes above. An error of 0.1 eV is a factor of 18 at 125 °C, and of 6 at 400 °C.", "forward at 125 °C": {"log10_per_second": {"HSE06": 1.5, "HISS": 0.7, "r²SCAN": 2.0, "r²SCAN+rVV10": 2.3, "RPBE": -0.1}, "spread_in_decades": 2.4, "rate_over_that_with_D_for_every_moving_H": 2.3}, "forward at 400 °C": {"log10_per_second": {"HSE06": 6.4, "HISS": 5.9, "r²SCAN": 6.7, "r²SCAN+rVV10": 6.8, "RPBE": 5.4}, "spread_in_decades": 1.4, "rate_over_that_with_D_for_every_moving_H": 1.6}, "reverse at 125 °C": {"log10_per_second": {"HSE06": -10.0, "HISS": -13.1, "r²SCAN": -11.3, "r²SCAN+rVV10": -10.9, "RPBE": -7.6}, "spread_in_decades": 5.5, "rate_over_that_with_D_for_every_moving_H": 1.1}, "reverse at 400 °C": {"log10_per_second": {"HSE06": -0.4, "HISS": -2.2, "r²SCAN": -1.2, "r²SCAN+rVV10": -0.9, "RPBE": 1.0}, "spread_in_decades": 3.2, "rate_over_that_with_D_for_every_moving_H": 1.0}}, "electrons_in_HSE06": {"gap of 4H-SiC, eV": 3.13, "start": {"iao_charges": {"O284": -0.81, "H285": 0.39, "H286": 0.38, "Si199": 1.34, "Si175": 0.71}}, "top": {"iao_charges": {"O284": -0.68, "H285": 0.43, "H286": 0.34, "Si199": 1.6, "Si175": 0.45}, "localised orbitals over the valence edge of 4H-SiC": [{"eV": 0.64, "spin": "both", "filling": 1.0, "largest_shares": {"Si175": 0.26, "H286": 0.18, "C157": 0.06, "C159": 0.06}}]}, "end": {"iao_charges": {"O284": -0.85, "H285": 0.41, "H286": -0.09, "Si199": 1.72, "Si175": 0.88}}}, "ends_in_HSE06": {"start": [{"atom": "O284", "bonds_angstrom": {"H286": 0.96, "H285": 0.961}, "bond_angles_degrees": [106.8]}, {"atom": "H285", "bonds_angstrom": {"O284": 0.961}}, {"atom": "H286", "bonds_angstrom": {"O284": 0.96}}, {"atom": "Si199", "bonds_angstrom": {"O266": 1.604, "O251": 1.667, "N188": 1.759, "Si175": 2.457}, "bond_angles_degrees": [93.9, 98.1, 100.5, 109.7, 110.9, 141.4]}, {"atom": "Si175", "bonds_angstrom": {"C159": 1.893, "C157": 1.905, "C160": 1.909, "Si199": 2.457}, "bond_angles_degrees": [92.4, 95.4, 102.7, 108.2, 112.0, 144.6]}], "end": [{"atom": "O284", "bonds_angstrom": {"H285": 0.96, "Si199": 1.637}, "bond_angles_degrees": [117.7]}, {"atom": "H285", "bonds_angstrom": {"O284": 0.96}}, {"atom": "H286", "bonds_angstrom": {"Si175": 1.456}}, {"atom": "Si199", "bonds_angstrom": {"O266": 1.605, "O251": 1.636, "O284": 1.637, "N188": 1.729}, "bond_angles_degrees": [101.3, 102.6, 106.8, 109.2, 116.7, 120.6]}, {"atom": "Si175", "bonds_angstrom": {"H286": 1.456, "C160": 1.857, "C159": 1.882, "C157": 1.887}, "bond_angles_degrees": [104.8, 107.8, 107.9, 110.0, 112.6, 113.6]}]}, "near_atoms_in_HSE06_angstrom": {"start": {"H286": [1.67, 0.93, 1.41], "O284": [1.27, 0.08, 1.62], "H285": [1.95, -0.45, 2.04], "Si175": [-0.15, -0.54, -2.01], "Si199": [-0.57, -1.91, -0.02], "O232": [-0.56, 2.65, -0.49], "C160": [0.38, 1.19, -2.63], "O251": [0.48, -3.11, -0.48], "N187": [-3.11, 0.29, -0.3], "N188": [-2.22, -2.39, -0.4], "O266": [-0.66, -1.8, 1.58], "O282": [1.85, 2.66, 0.66], "H182": [3.37, 0.44, 0.21], "C159": [1.22, -1.66, -2.71], "Si176": [-0.85, 2.5, -2.11], "C181": [3.35, 0.48, -0.87], "C157": [-1.85, -0.95, -2.75], "Si178": [2.21, 1.55, -2.14], "Si210": [0.47, 3.54, 0.38], "Si220": [-3.45, -1.35, 0.23], "Si170": [-3.09, 0.3, -2.07], "Si166": [2.94, -0.99, -2.16], "Si180": [0.72, -3.36, -2.1], "Si169": [-2.28, -2.66, -2.12], "O260": [-1.16, -1.04, 4.01], "Si201": [-0.93, -2.34, 3.07], "O256": [2.85, -2.09, 2.77], "Si145": [0.34, 1.22, -4.57], "Si211": [3.2, 3.48, 1.13], "O258": [0.45, -2.96, 3.61], "Si144": [1.19, -1.68, -4.6], "Si142": [-1.82, -0.95, -4.61], "Si209": [1.9, -3.37, 3.14], "Si212": [-0.63, -0.09, 5.22], "O234": [3.73, 2.87, 2.56]}, "top, those over 0.1 Å from the start": {"H286": [0.0, 0.0, 0.0], "O284": [0.08, -0.53, 0.89], "H285": [-0.2, -0.17, 1.75], "Si175": [-0.14, -0.44, -2.05], "Si199": [-0.59, -2.08, 0.23], "C160": [0.39, 1.27, -2.72], "O266": [-0.83, -2.61, 1.72], "O260": [-1.05, -1.11, 3.91], "Si201": [-0.94, -2.63, 3.3], "O258": [0.49, -3.12, 3.81], "Si209": [1.93, -3.45, 3.2], "Si212": [-0.6, -0.19, 5.19]}, "end, those over 0.1 Å from the start": {"H286": [-0.16, -0.24, -0.74], "O284": [0.04, -1.0, 1.08], "H285": [-0.29, -0.67, 1.92], "Si175": [-0.12, -0.34, -2.19], "Si199": [-0.66, -2.35, 0.48], "C160": [0.4, 1.34, -2.77], "N188": [-2.15, -2.27, -0.39], "O266": [-1.11, -3.14, 1.8], "H182": [3.28, 0.53, 0.2], "Si178": [2.2, 1.64, -2.19], "Si169": [-2.23, -2.56, -2.11], "O260": [-1.13, -1.2, 3.85], "Si201": [-1.03, -2.78, 3.37], "Si145": [0.36, 1.33, -4.66], "O258": [0.48, -3.1, 3.79], "Si212": [-0.64, -0.27, 5.12]}}, "other_routes_in_r²SCAN": ["It came to the given one's energies again."], "run_times": ["r²SCAN relaxation in our DFT code (283 atoms): 42 s on 16 vCPUs (AMD EPYC).", "r²SCAN single point with a search for lower states in our DFT code, 5 runs (282 to 285 atoms): 96 to 234 s each on 16 vCPUs (AMD EPYC, Intel Xeon).", "sketches of the reaction's routes from a model of springs: 5 s on 2 vCPUs (AMD EPYC).", "searches for saddles and their ends with a learned potential, and not DFT (285 atoms): 144 s on one shared H100.", "r²SCAN single point in our DFT code, 4 runs (285 atoms): 58 to 80 s each on 16 vCPUs (AMD EPYC 9755, Intel Xeon 6975P-C).", "r²SCAN relaxation of a reaction's end in our DFT code, 5 runs (282 to 285 atoms): 71 to 183 s each on 16 vCPUs (AMD EPYC, Intel Xeon).", "r²SCAN elastic band in our DFT code, 2 runs (285 atoms): 1,466 to 2,117 s each on 16 vCPUs (Intel Xeon).", "HSE06 relaxation in our DFT code (283 atoms): 272 s on 16 vCPUs (AMD EPYC).", "HSE06 single point with a search for lower states in our DFT code, 2 runs (282 to 283 atoms): 31 to 34 s each on one H100.", "HSE06 relaxation of a reaction's end in our DFT code, 2 runs (285 atoms): 462 to 719 s each on 16 vCPUs (Intel Xeon).", "HSE06 elastic band in our DFT code (285 atoms): 5,952 s on 32 vCPUs (AMD EPYC).", "HSE06 single point with a search for lower states in our DFT code, 3 runs (285 atoms): 441 to 933 s each on 32 vCPUs (AMD EPYC, Intel Xeon).", "HSE06 relaxation of a reaction's end in our DFT code (282 atoms): 14 s on one H100.", "HISS single point with a search for lower states in our DFT code, 3 runs (285 atoms): 444 to 752 s each on 32 vCPUs (AMD EPYC).", "HISS single point with a search for lower states in our DFT code (283 atoms): 56 s on one H200.", "HISS single point with a search for lower states in our DFT code (282 atoms): 46 s on one H100.", "RPBE single point with a search for lower states in our DFT code, 5 runs (282 to 285 atoms): 103 to 149 s each on 16 vCPUs (AMD EPYC, Intel Xeon).", "r²SCAN+rVV10 single point with a search for lower states in our DFT code, 5 runs (282 to 285 atoms): 94 to 213 s each on 16 vCPUs (AMD EPYC, AMD EPYC 9755, Intel Xeon).", "r²SCAN displacements of hydrogen in our DFT code, 3 runs (285 atoms): 101 to 298 s each on 16 vCPUs (AMD EPYC, Intel Xeon)."]}